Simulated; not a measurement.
{"formula": "Cu2As2O7", "space_group": "C2/m", "property": "Bader charges", "method": {"name": "r²SCAN+U (U = 3 eV on Cu), with Bader's analysis of the density", "program": "our DFT code", "known_error": "In our tests on over 100 crystals, our DFT code's and VASP's mean charges of an element differed by 0.01 e in the median, and by about 0.3 e at most, in perchlorates, where our DFT code's match a calculation with all the electrons."}, "notes": ["Sites are numbered by element in the order of the structure's list, and are given only where an element's atoms differ by 0.05 e or more.", "A Bader charge is not an oxidation state: in a salt it's usually smaller, and in an alloy it also counts how the atoms share the space.", "Our own script averages the atoms' charges, and gives any maximum of the density on a bond between two like atoms of a non-metal or metalloid to those atoms.", "The remaining notes are on the crystal's structure and ground state.", "A crystal with this formula and space group has been made, but this one began from another, predicted structure, and needn't have the same arrangement of atoms.", "In our tests on ten oxides and oxychlorides of divalent Cu, the gap in r²SCAN with a U missed measured ones by 0.4 eV on average, and was from 1.0 too narrow to 0.4 too wide.", "r²SCAN+U can choose the wrong magnetic order, or give one to a crystal that really has none."], "caution": "The crystal's structure or ground state is in some doubt; see the notes after the results.", "structure": {"cell": {"a": 6.167, "b": 8.682, "c": 4.834, "beta": 96.44}, "sites": [["Cu", "4g", 0, 0.3101, 0], ["As", "4i", 0.2567, 0, 0.3959], ["O", "2c", 0, 0, 0.5], ["O", "4i", 0.4038, 0, 0.7173], ["O", "8j", 0.2496, 0.1675, 0.2138]], "relaxed_in": "r²SCAN+U (U = 3 eV on Cu)", "starting_structure": "a calculated one from the Alexandria database"}, "values": {"mean_charges_e": {"Cu": 1.34, "As": 2.89, "O": -1.21}, "charges_of_unlike_sites_e": {"O1": -1.31, "O2": -1.22, "O3": -1.18}, "mean_basin_volumes_Å3": {"Cu": 9.6, "As": 7.0, "O": 13.6}}, "ground_state": {"method": "r²SCAN+U", "program": "our DFT code", "energy_above_hull_meV_per_atom": 55, "magnetic_order": "antiferromagnetic"}, "notes_on_the_results": {"notes": ["The remaining notes are on the crystal's structure and ground state.", "Started from a learned potential's guess instead, DFT relaxes the crystal into another form, with space group C2/m and 12.26 Å³ per atom, which is 41 meV per atom lower.", "Another structure of this formula, a measured one (COD 4505377) in space group C2/c, lies 52 meV per atom below the crystal."]}, "run_times": {"this_property": ["Our DFT code, r²SCAN+U single point with Bader charges (11 atoms, 288 k-points, spin-polarised): 41 s on 16 vCPUs (AMD EPYC)."]}}